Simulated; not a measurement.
{"material": "amorphous SiO₂/largely crystalline HfO₂ with an oxide layer of 75% Dy and 25% Ti", "family": "dipole layers between amorphous silica and largely crystalline hafnia", "design": {"dopant": "Dy", "codopant": "Ti", "share": 25}, "added_cations_1e14_per_cm2": {"Dy": 5.44, "Ti": 1.81}, "method": "Learned potentials made this structure. NEP89 quenched the two films, and PET-MAD relaxed them, and then, with every mass set to 25 u, melted the middle of the stack at 5000 K, held it at 3200 K for 4.5 ps, cooled it to 1400 K in 9 ps and then to 100 K, and relaxed it. r²SCAN in our DFT code at 500 eV (PAW, Γ point, dipole correction) then relaxed it for up to 12 steps, towards 0.12 eV/Å. Atoms tagged 0 stayed where the potentials put them, and those tagged 2 moved as one body. The undoped stacks' and crystalline oxides' values were calculated beforehand in our DFT code, with the same PAW files. A threshold shift is the vacuum step of a blank, which is the same stack with a layer of HfO₂, less this stack's. The learned potential is poor for open 4f shells, so it melted Y in place of Dy, and only the DFT relaxation tells the two apart. There Dy is trivalent, with its 4f electrons held in the core, so their levels are left out of the gap.", "check_against_measurements": "This method missed its check: for six elements, differences between mean shifts were 0.32 V off, where 0.25 was allowed and predicting no change gives 0.44. That supports a large change's direction, and not its size. The other quantities are unchecked. Measured with Dy alone, in other stacks: about −0.25 V from a 1 nm cap, of which an unknown share reached the interface (Van Elshocht et al., Journal of Vacuum Science and Technology B 27, 209, 2009). Measured with Ti alone, in other stacks: about +0.25 V for 1 nm of its oxide (Maeng et al., Applied Physics Letters 96, 082905, 2010).", "limits": "There is no silicon channel, gate metal or fixed charge, and the layer was put at the interface by hand. The potentials have no explicit long-range electrostatics. PET-MAD's energies favour large dipoles more than r²SCAN's do, so it probably exaggerates differences between layers. The slab's free faces can set its gap. The melt's height is fixed by an assumed volume for each oxide, which the added thickness mostly repeats.", "note": "This is one small glass. Its step scatters from glass to glass by 0.6 to 1.2 V, depending on the layer, so only the mean of many is a prediction. A state's shares are as our DFT code divides it among the atoms, and another division would give other shares.", "caution": "Some of these results are doubtful; see the notes after them.", "zero_of_the_shifts": "The blank only adds HfO₂ to HfO₂, which should shift nothing, yet its vacuum step lies 0.26 ± 0.05 V from that of the stack with no layer, for an unknown cause. So the zero of these shifts is unsure by about that much, and those from the blank were mostly more negative than the measured ones. This layer's mean shift is negative from the blank and positive from the stack with no layer, so the calculation doesn't show which way it moves a threshold.", "threshold_shift_of_all_cells_V": {"mean": -0.188, "standard_error": 0.069, "cells": 127, "mean_from_the_stack_with_no_layer": 0.077}, "r2SCAN": {"vacuum_step_hafnia_less_silica_eV": -1.032, "slab_gap_eV": 3.644, "highest_filled_state_shares": {"O": 0.95, "Si": 0.0, "Hf": 0.04, "Ti": 0.0, "Dy": 0.0}, "lowest_empty_state_shares": {"O": 0.27, "Si": 0.0, "Hf": 0.08, "Ti": 0.65, "Dy": 0.01}, "threshold_shift_V": -0.023, "largest_force_left_eV_per_angstrom": 0.066, "dopants": {"Dy": {"effective_coordination_number": 5.32, "oxygen_bond_angstrom": 2.284, "share_of_its_oxygens_on_Si": 0.38, "share_of_its_oxygens_on_Hf": 0.62}, "Ti": {"effective_coordination_number": 4.13, "oxygen_bond_angstrom": 1.863, "share_of_its_oxygens_on_Si": 0.0, "share_of_its_oxygens_on_Hf": 0.89}}, "Si_O_Si_bridges": 45, "oxygens_on_one_Si": 7, "O_O_bonds": 0}, "structure_from_the_learned_potentials": {"cell_angstrom": [10.5, 10.5, 29.0], "elements": "O Si O O O Si Si Si Si O O Si O O Si O O Si O O O Si O O O O O Si Si Si O O O O O Si O Si O Si O O O Si Si O O O Si Si O O Si O Si O O O O O O Si O O Si O O O O O O Si Hf O O Hf O Hf O Hf O O Hf O Hf O O O O O Hf Hf Hf O O Hf O O O Hf O Hf O Hf O O O O Hf Hf Hf Hf O Hf O O O Hf O O O O O Hf O Hf O O O O Hf O O O O Hf O O O O O Hf O O O Ti O Dy Dy Dy Dy Dy O O O Ti O Dy O O O O O O O", "tags": "000101101000011110101101111000110100010111000001100111101000011001010111222211211122221111112221221122221111221112222112212122111112211121222211111111111111111111111", "positions_angstrom": [[9.705, 2.914, 5.287], [5.353, 4.503, 6.698], [2.316, 9.972, 5.812], [6.243, 2.952, 10.207], [0.91, 6.389, 7.627], [6.32, 6.751, 11.172], [5.848, 10.485, 11.642], [0.956, 6.766, 6.028], [1.538, 7.091, 11.7], [6.154, 0.969, 7.893], [7.594, 1.298, 5.725], [10.492, 2.656, 8.437], [0.578, 3.699, 7.342], [8.24, 9.218, 9.515], [4.787, 2.529, 10.816], [1.469, 7.23, 10.046], [2.199, 10.177, 10.34], [9.18, 1.547, 6.063], [5.546, 10.218, 10.068], [6.654, 5.392, 6.318], [2.661, 5.898, 11.908], [2.71, 9.921, 11.896], [1.204, 1.643, 8.815], [9.199, 9.372, 12.059], [5.892, 6.994, 12.656], [5.34, 1.6, 12.09], [5.948, 5.268, 10.682], [7.882, 5.614, 7.324], [3.874, 9.891, 6.348], [2.011, 6.292, 8.813], [2.126, 8.472, 12.321], [7.986, 6.902, 10.847], [5.508, 2.968, 6.181], [3.742, 3.571, 11.428], [10.183, 0.298, 5.714], [0.75, 9.684, 6.277], [4.953, 0.424, 5.645], [7.61, 7.754, 9.448], [9.308, 1.839, 7.662], [2.439, 4.511, 11.113], [10.147, 0.241, 10.133], [9.788, 2.04, 12.383], [0.666, 5.363, 5.205], [6.073, 1.426, 6.327], [3.725, 6.947, 6.51], [9.153, 5.271, 6.479], [5.13, 4.514, 8.319], [2.284, 4.833, 9.511], [10.043, 3.356, 11.422], [10.303, 4.247, 6.02], [4.221, 5.457, 6.053], [9.873, 3.224, 9.809], [1.021, 0.101, 9.277], [7.552, 0.68, 11.206], [6.324, 4.363, 9.413], [3.804, 10.355, 7.912], [8.824, 4.262, 11.978], [2.442, 7.147, 5.574], [4.506, 8.368, 6.273], [0.769, 9.697, 7.91], [0.193, 8.203, 5.811], [8.251, 9.395, 13.37], [6.661, 9.67, 12.853], [7.91, 7.113, 7.974], [4.909, 0.551, 8.862], [2.221, 5.398, 16.157], [7.689, 4.542, 8.545], [4.09, 1.75, 9.601], [3.37, 6.848, 8.107], [4.344, 9.818, 12.194], [0.189, 6.676, 12.421], [8.771, 10.187, 10.708], [0.98, 6.493, 23.356], [0.971, 2.491, 21.788], [0.98, 5.016, 21.973], [4.478, 1.239, 23.369], [9.686, 4.166, 20.168], [2.804, 9.953, 16.955], [2.729, 5.343, 23.789], [1.053, 4.771, 19.562], [8.147, 4.658, 18.064], [4.778, 6.948, 15.791], [6.227, 3.902, 22.262], [6.23, 0.091, 23.795], [0.976, 1.236, 23.368], [7.976, 10.27, 21.974], [5.189, 1.937, 19.148], [1.348, 3.497, 17.91], [7.76, 7.463, 18.708], [2.906, 3.994, 20.148], [8.488, 3.916, 16.198], [4.316, 0.161, 19.804], [7.978, 6.492, 23.359], [4.474, 7.74, 21.781], [0.978, 10.271, 21.967], [4.451, 5.624, 19.885], [2.726, 2.533, 23.743], [7.973, 2.493, 21.783], [2.759, 9.297, 20.167], [7.537, 0.48, 16.129], [6.23, 7.782, 23.736], [7.977, 1.241, 23.367], [4.479, 10.267, 21.98], [2.728, 3.901, 22.267], [7.642, 4.05, 14.444], [3.864, 9.85, 15.25], [2.412, 6.379, 19.487], [3.93, 2.292, 16.334], [6.227, 9.154, 22.264], [9.727, 9.157, 22.253], [0.566, 1.46, 17.606], [3.531, 6.496, 17.122], [2.292, 8.086, 17.464], [4.478, 6.487, 23.364], [2.721, 7.785, 23.734], [9.72, 2.537, 23.745], [7.973, 7.742, 21.774], [1.176, 8.198, 19.428], [10.364, 6.451, 19.246], [9.729, 5.348, 23.787], [4.477, 5.016, 21.974], [6.587, 9.217, 16.235], [9.728, 7.788, 23.724], [3.665, 2.835, 18.13], [4.474, 2.489, 21.784], [2.726, 9.153, 22.259], [9.587, 1.444, 19.136], [4.27, 4.773, 18.065], [10.108, 2.68, 16.143], [5.896, 9.472, 20.137], [6.268, 8.674, 18.234], [9.729, 0.093, 23.784], [6.228, 5.341, 23.787], [9.445, 0.212, 16.848], [7.471, 2.335, 17.014], [8.376, 5.866, 19.627], [2.723, 0.091, 23.788], [7.457, 10.457, 18.356], [7.977, 5.02, 21.971], [0.98, 7.742, 21.77], [6.225, 2.534, 23.738], [9.726, 3.904, 22.268], [6.314, 4.632, 20.123], [9.837, 9.038, 20.104], [1.652, 3.108, 14.455], [1.023, 4.146, 15.733], [2.242, 0.592, 12.925], [8.95, 6.002, 13.358], [7.47, 2.581, 19.189], [5.446, 8.333, 14.39], [4.109, 1.357, 14.445], [0.5, 1.26, 14.079], [0.736, 9.883, 18.254], [8.696, 0.216, 14.257], [6.009, 7.694, 9.841], [9.263, 10.194, 18.736], [4.935, 7.153, 18.711], [7.588, 2.378, 12.993], [1.096, 3.787, 11.638], [9.98, 5.134, 15.306], [8.138, 7.989, 14.105], [1.536, 0.704, 15.974], [2.59, 1.101, 18.505], [4.53, 9.875, 17.993], [6.333, 1.342, 14.646]]}, "structure_after_r2SCAN": {"cell_angstrom": [10.5, 10.5, 29.0], "elements": "O Si O O O Si Si Si Si O O Si O O Si O O Si O O O Si O O O O O Si Si Si O O O O O Si O Si O Si O O O Si Si O O O Si Si O O Si O Si O O O O O O Si O O Si O O O O O O Si Hf O O Hf O Hf O Hf O O Hf O Hf O O O O O Hf Hf Hf O O Hf O O O Hf O Hf O Hf O O O O Hf Hf Hf Hf O Hf O O O Hf O O O O O Hf O Hf O O O O Hf O O O O Hf O O O O O Hf O O O Ti O Dy Dy Dy Dy Dy O O O Ti O Dy O O O O O O O", "tags": "000101101000011110101101111000110100010111000001100111101000011001010111222211211122221111112221221122221111221112222112212122111112211121222211111111111111111111111", "positions_angstrom": [[9.705, 2.914, 5.287], [5.353, 4.503, 6.698], [2.316, 9.972, 5.812], [6.233, 2.991, 10.242], [0.91, 6.389, 7.627], [6.139, 6.839, 11.05], [5.807, 10.519, 11.608], [0.956, 6.766, 6.028], [1.536, 7.102, 11.67], [6.154, 0.969, 7.893], [7.594, 1.298, 5.725], [10.492, 2.656, 8.437], [0.578, 3.699, 7.342], [8.131, 9.281, 9.41], [4.74, 2.566, 10.766], [1.489, 7.249, 10.026], [2.162, 10.145, 10.295], [9.18, 1.547, 6.063], [5.486, 10.182, 10.058], [6.654, 5.392, 6.318], [2.624, 5.888, 11.904], [2.655, 9.924, 11.848], [1.204, 1.643, 8.815], [9.144, 9.36, 11.915], [5.523, 7.137, 12.444], [5.267, 1.619, 12.016], [5.908, 5.301, 10.652], [7.882, 5.614, 7.324], [3.874, 9.891, 6.348], [2.011, 6.292, 8.813], [2.151, 8.461, 12.31], [7.817, 7.041, 10.844], [5.508, 2.968, 6.181], [3.676, 3.562, 11.407], [10.183, 0.298, 5.714], [0.75, 9.684, 6.277], [4.953, 0.424, 5.645], [7.514, 7.809, 9.384], [9.308, 1.839, 7.662], [2.383, 4.515, 11.103], [10.086, 0.275, 10.062], [9.657, 2.117, 12.306], [0.666, 5.363, 5.205], [6.073, 1.426, 6.327], [3.725, 6.947, 6.51], [9.153, 5.271, 6.479], [5.13, 4.514, 8.319], [2.261, 4.83, 9.5], [9.973, 3.417, 11.358], [10.303, 4.247, 6.02], [4.221, 5.457, 6.053], [9.846, 3.261, 9.756], [0.987, 0.105, 9.258], [7.485, 0.708, 11.138], [6.324, 4.386, 9.409], [3.804, 10.355, 7.912], [8.742, 4.349, 11.809], [2.442, 7.147, 5.574], [4.506, 8.368, 6.273], [0.769, 9.697, 7.91], [0.193, 8.203, 5.811], [8.201, 9.337, 13.228], [6.619, 9.622, 12.733], [7.91, 7.113, 7.974], [4.909, 0.551, 8.862], [2.284, 5.362, 15.739], [7.689, 4.542, 8.545], [4.092, 1.783, 9.539], [3.37, 6.848, 8.107], [4.283, 9.898, 12.18], [0.161, 6.722, 12.342], [8.697, 10.221, 10.609], [0.936, 6.339, 22.985], [0.927, 2.337, 21.417], [0.935, 4.862, 21.601], [4.434, 1.085, 22.998], [9.626, 4.062, 19.807], [2.69, 9.888, 16.734], [2.685, 5.188, 23.418], [0.997, 4.702, 19.246], [8.1, 4.654, 17.768], [4.855, 7.057, 15.726], [6.183, 3.748, 21.891], [6.186, -0.063, 23.424], [0.932, 1.082, 22.997], [7.932, 10.116, 21.603], [5.219, 1.842, 18.829], [1.294, 3.489, 17.574], [7.702, 7.396, 18.318], [2.852, 3.886, 19.797], [8.482, 3.908, 15.953], [4.31, 0.076, 19.488], [7.934, 6.338, 22.988], [4.43, 7.586, 21.41], [0.934, 10.117, 21.596], [4.422, 5.573, 19.583], [2.682, 2.379, 23.372], [7.929, 2.338, 21.412], [2.723, 9.194, 19.806], [7.467, 0.487, 15.849], [6.186, 7.628, 23.365], [7.933, 1.087, 22.996], [4.435, 10.113, 21.609], [2.684, 3.746, 21.896], [7.574, 4.145, 14.255], [3.702, 9.874, 15.012], [2.369, 6.285, 19.132], [3.92, 2.358, 16.09], [6.183, 9.0, 21.893], [9.683, 9.003, 21.882], [0.522, 1.44, 17.365], [3.487, 6.442, 16.861], [2.182, 7.989, 17.148], [4.434, 6.333, 22.993], [2.677, 7.631, 23.363], [9.676, 2.382, 23.374], [7.929, 7.588, 21.403], [1.129, 8.116, 19.072], [10.313, 6.367, 18.903], [9.685, 5.193, 23.415], [4.433, 4.862, 21.602], [6.501, 9.25, 15.877], [9.684, 7.633, 23.353], [3.685, 2.784, 17.907], [4.43, 2.334, 21.412], [2.682, 8.999, 21.888], [9.524, 1.367, 18.849], [4.241, 4.731, 17.76], [10.079, 2.613, 15.842], [5.875, 9.358, 19.772], [6.184, 8.572, 17.828], [9.685, -0.062, 23.413], [6.184, 5.187, 23.416], [9.422, 0.16, 16.567], [7.494, 2.32, 16.75], [8.345, 5.864, 19.313], [2.679, -0.064, 23.416], [7.398, 10.365, 18.012], [7.933, 4.865, 21.6], [0.936, 7.587, 21.399], [6.181, 2.379, 23.367], [9.682, 3.75, 21.897], [6.258, 4.524, 19.789], [9.785, 8.916, 19.735], [1.686, 3.008, 14.232], [1.067, 4.1, 15.47], [2.11, 0.604, 12.804], [8.931, 6.008, 13.261], [7.473, 2.566, 18.907], [5.208, 8.435, 14.18], [3.925, 1.406, 14.232], [0.348, 1.231, 13.961], [0.722, 9.848, 17.959], [8.649, 0.16, 14.093], [5.892, 7.683, 9.638], [9.189, 10.122, 18.392], [4.867, 7.113, 18.463], [7.456, 2.502, 12.79], [1.024, 3.82, 11.612], [10.001, 5.084, 15.083], [8.129, 7.928, 13.938], [1.511, 0.712, 15.757], [2.563, 1.078, 18.246], [4.46, 9.795, 17.676], [6.264, 1.387, 14.412]]}, "notes_on_the_results": {"known_limit": "Where our DFT code holds a lanthanide's 4f shell in the core, it uses pslibrary's PAW files with an added f projector. That projector was set by agreement with VASP, so a repeat in VASP isn't wholly independent. "}, "run_times": ["melt and quench of 2 cells with the learned potential PET-MAD, 64 runs (165 atoms): 1,990 to 5,839 s each on 4 vCPUs (AMD EPYC, Intel Xeon).", "r²SCAN relaxation in our DFT code, 128 runs (165 atoms): 114 to 1,464 s each on 16 vCPUs (AMD EPYC, Intel Xeon).", "HSE06 single point in our DFT code, 4 runs (165 atoms): 517 to 882 s each on 16 vCPUs (AMD EPYC)."]}